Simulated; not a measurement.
{"formula": "Am2Bi", "space_group": "I4/mmm", "property": "orbital make-up of the electronic states", "method": {"name": "r²SCAN+rVV10, with Löwdin's projections of the states", "program": "our DFT code", "known_error": "In our tests on 61 crystals, our DFT code and VASP agreed within 0.05 eV on a centre and 1 point on a share nine times in ten, but another choice of orbitals often changes a share by 10 to 60% of itself, and typically moves a centre by 0.1 eV, or by 0.3 for an early metal's d and 0.7 for a metal's p."}, "notes": ["Our DFT code projects the states on free atoms' orbitals, made orthogonal by Löwdin's method, and our own script averages over energy, so counts and shares are approximate.", "A shell's centre is the mean energy of the middle 80% of its filled states, over all its element's atoms, and its marks are the means around their 10% and 90% points. Its count includes its share of the bonds, so a formally empty shell has one too.", "Energies are from the Fermi level, and states are counted down to −12 eV, or −17 for Am 6d, Bi 6s and Bi 6p. A shell may have gaps between its marks, so its centre is a mean and needn't be a level. Weight in a distant band can pull a mark far out, and the centre too.", "In reality the 5f states of Am are much changed by spin–orbit coupling and by correlation, which are left out, so their figures are only a rough guide.", "Densities of states are of both spins, and are converged to about 5%, except beside narrow peaks and in dips. Those at the Fermi level are averaged over about 0.1 eV, so beside a steep edge they take in its tail.", "The rest of the states lies in shells that aren't named, such as most elements' outer s, or in no orbital, as between the atoms. Most metals' empty p shells aren't projected on, so their neighbours' counts and shares take in part of that weight.", "The d shell of Am is wide enough to take in part of the neighbours' states, so its weight in the filled states and at the Fermi level can be too high.", "These states are calculated without spin–orbit coupling, which would split Bi 6p.", "The remaining notes are on the crystal's structure and ground state.", "Nearly all the compounds of Am from which the hull is built are copies of like elements' compounds, so a missing competing phase is likelier than usual.", "A partly filled 5f shell has several states in r²SCAN, and a calculation can end in one that is up to 0.1 eV per atom above the lowest, with another gap and another ranking of the magnetic orders. In our tests, r²SCAN's volumes for metals with moments on americium ran from 4 to 15% too large. In our tests against measurement, r²SCAN bound trivalent americium too weakly, by about 0.8 eV for each Am atom, and tetravalent by 0.4. So it can make americium divalent where it really isn't.", "The ground state's moments on americium are the spins alone, without the orbital moments that spin–orbit coupling brings. In trivalent americium, the usual kind, the orbital moment cancels the spin, so americium may really have no moment.", "DFT can miss strong correlation in the 5f bands of americium, so the real states at the Fermi level may be quite different.", "r²SCAN+rVV10 can give a metal moments that are too large, or that the real one lacks, and can choose the wrong order."], "caution": "The crystal's structure or ground state is in some doubt; see the notes after the results.", "structure": {"cell": {"a": 4.714, "c": 17.371}, "sites": [["Am", "4c", 0, 0.5, 0], ["Am", "4e", 0, 0, 0.1717], ["Bi", "4e", 0, 0, 0.36]], "relaxed_in": "r²SCAN+rVV10", "starting_structure": "a guess, made by putting other elements into another crystal's structure, with its cell estimated from like compounds, by learned potentials and a fit to DFT's volumes"}, "values": {"filled_shells": {"Am 6d": {"electrons_per_atom": 1.8, "centre_eV": null, "lower_mark_eV": null, "upper_mark_eV": -0.5}, "Am 5f": {"electrons_per_atom": 6.7, "centre_eV": -0.79, "lower_mark_eV": -1.3, "upper_mark_eV": -0.5}, "Bi 6s": {"electrons_per_atom": 1.4, "centre_eV": -10.83, "lower_mark_eV": -11.1, "upper_mark_eV": -10.2}, "Bi 6p": {"electrons_per_atom": 3.4, "centre_eV": -2.38, "lower_mark_eV": -3.7, "upper_mark_eV": -1.3}}, "states_at_the_fermi_level_per_eV_per_atom": 0.55, "mean_states_per_eV_per_atom_in_ranges_from_the_fermi_level": {"−1.5 to 0 eV": 3.23, "−0.3 to 0 eV": 0.47, "0 to 0.3 eV": 0.7, "0 to 1.5 eV": 0.71}, "shares_at_the_fermi_level_percent": {"Am 6d": 52, "Am 5f": 35, "Bi 6p": 6, "Bi 6s": 1, "the rest": 6}, "states_at_the_fermi_level_per_eV_per_atom_of_its_element": {"Am 6d": 0.43, "Am 5f": 0.29, "Bi 6s": 0.009, "Bi 6p": 0.096}}, "ground_state": {"method": "r²SCAN+rVV10", "program": "our DFT code", "energy_above_hull_meV_per_atom": 0, "magnetic_order": "ferromagnetic"}, "notes_on_the_results": {"notes": ["Part of Am 6d lies far down, among the s bands, which pull its lower mark down to −7.9 eV, and can pull its centre too, which comes out at −2.27 eV, so neither is given as a value.", "Within 1.5 eV of the Fermi level the density of states, per eV and atom and averaged over about 0.1 eV, is highest (7.95) at −0.60 eV. It stays above half of that from −1.03 to −0.43 eV. Within 1.5 eV of the Fermi level it is lowest (0.40) at −0.15 eV.", "The remaining notes are on the crystal's structure and ground state.", "Spin–orbit coupling takes the ground state's density of states at the Fermi level from 0.55 to 0.99 per eV per atom. So large a change may come from a sharp peak, and is then unreliable."]}, "run_times": {"this_property": ["Our DFT code, r²SCAN+rVV10 single point with density of states (6 atoms, 8×8×8 k-mesh, 15×15×15 k-mesh for the density of states, spin-polarised): 1.8 min on 16 vCPUs (Intel Xeon)."]}}